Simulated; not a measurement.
{"formula": "LaPO4", "space_group": "Pnma", "property": "orbital make-up of the electronic states", "method": {"name": "r²SCAN, with Löwdin's projections of the states", "program": "our DFT code", "known_error": "In our tests on 61 crystals, our DFT code and VASP agreed within 0.05 eV on a centre and 1 point on a share nine times in ten, but another choice of orbitals often changes a share by 10 to 60% of itself, and typically moves a centre by 0.1 eV, or by 0.3 for an early metal's d and 0.7 for a metal's p."}, "notes": ["Our DFT code projects the states on free atoms' orbitals, made orthogonal by Löwdin's method, and our own script averages over energy, so counts and shares are approximate.", "A shell's centre is the mean energy of the middle 80% of its filled states, over all its element's atoms, and its marks are the means around their 10% and 90% points. Its count includes its share of the bonds, so a formally empty shell has one too.", "What a shell has below the lowest energy that is counted, as in the 2s bands of N, O and F, is left out, so its count can be short.", "Energies are from the valence-band top, and states are counted down to −12 eV. A shell may have gaps between its marks, so its centre is a mean and needn't be a level. Weight in a distant band can pull a mark far out, and the centre too.", "The shares of the highest filled and the lowest empty state are means over any states that are degenerate with them. Those within 0.3 eV can differ, since a flatter band nearby can outweigh that state.", "The rest of the states lies in shells that aren't named, such as most elements' outer s, or in no orbital, as between the atoms. Most metals' empty p shells aren't projected on, so their neighbours' counts and shares take in part of that weight.", "The d shell of La is wide enough to take in part of the neighbours' states, so its weight in the filled states can be too high.", "The f shell of La is empty in the free atom, so its count is mixed in from other states, and its weight in the filled states depends much on the projection.", "r²SCAN puts the empty f levels of La too low, so their share of the lowest empty states can be too high.", "The remaining notes are on the crystal's structure and ground state.", "The gap in r²SCAN is typically 20 to 30% too narrow, by our tests."], "structure": {"cell": {"a": 7.446, "b": 5.223, "c": 9.179}, "sites": [["La", "4c", 0.0179, 0.25, 0.1965], ["P", "4c", 0.2527, 0.25, 0.5797], ["O", "4c", 0.202, 0.25, 0.4175], ["O", "4c", 0.4628, 0.25, 0.5841], ["O", "8d", 0.1899, 0.0071, 0.6568]], "relaxed_in": "r²SCAN", "starting_structure": "a calculated one from the Alexandria database"}, "values": {"filled_shells": {"La 5d": {"electrons_per_atom": 1.0, "centre_eV": -3.31, "lower_mark_eV": -5.9, "upper_mark_eV": -1.0}, "La 4f": {"electrons_per_atom": 0.2, "centre_eV": -2.17, "lower_mark_eV": -5.2, "upper_mark_eV": -0.6}, "P 3p": {"electrons_per_atom": 1.0, "centre_eV": -4.9, "lower_mark_eV": -5.3, "upper_mark_eV": -3.3}, "O 2p": {"electrons_per_atom": 4.9, "centre_eV": -2.56, "lower_mark_eV": -5.5, "upper_mark_eV": -0.6}}, "shares_within_0.3_eV_of_the_valence_band_top_percent": {"O 2p": 98, "La 4f": 1, "the rest": 1}, "shares_within_0.3_eV_of_the_conduction_band_bottom_percent": {"La 4f": 96, "La 5d": 2, "O 2p": 1, "the rest": 1}, "shares_of_the_highest_filled_state_percent": {"O 2p": 99, "the rest": 1}, "shares_of_the_lowest_empty_state_percent": {"La 4f": 88, "La 5d": 8, "P 3p": 1, "the rest": 4}}, "ground_state": {"method": "r²SCAN", "program": "our DFT code", "energy_above_hull_meV_per_atom": 57, "magnetic_order": "none"}, "notes_on_the_results": {"notes": ["The remaining notes are on the crystal's structure and ground state.", "The crystal lies 57 meV per atom above another structure of this formula, a measured one (COD 9001647) in space group P2_1/c."]}, "run_times": {"this_property": ["Our DFT code, r²SCAN single point with density of states (24 atoms, 60 k-points, 528-point k-mesh for the density of states): 29 s on 16 vCPUs (AMD EPYC)."]}}